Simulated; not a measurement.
{"formula": "Na3LaPa2Te6", "space_group": "C2/m", "property": "band gap", "method": {"name": "HSE06, without phonons or spin–orbit coupling", "program": "dft", "known_error": "In our tests HSE06 left no gap in two magnets that are measured to have one of about 1 eV or more."}, "notes": ["The calculation keeps the crystal's symmetry, so it could miss a gap that needs orbitals or charges to order, or atoms to pair.", "The remaining notes are on the crystal's structure and ground state.", "Few compounds of Pa have been made, so a missing competing phase is likelier than usual.", "A partly filled 5f shell has several states in r²SCAN, and a calculation can end in one that is up to 0.1 eV per atom above the lowest, with another gap and another ranking of the magnetic orders. In our tests, r²SCAN's volumes for metals with moments on uranium, plutonium or americium ran from 6% too small to 15% too large.", "The ground state's moments on protactinium are the spins alone, without the orbital moments that spin–orbit coupling brings. The real moments on protactinium, and their order, may be quite different, and in many such metals they vanish.", "DFT can miss strong correlation in the 5f bands of protactinium, so the real states at the Fermi level may be quite different.", "r²SCAN+rVV10 can give a metal moments that are too large, or that the real one lacks, and can choose the wrong order."], "caution": "The crystal's structure or ground state is in some doubt; see the notes after the results.", "values": {"band_gap_eV": 0.0}, "structure": {"cell": {"a": 7.798, "b": 13.273, "c": 7.942, "beta": 108.53}, "sites": [["Na", "2a", 0, 0, 0], ["Na", "4g", 0, 0.3358, 0], ["La", "2d", 0, 0.5, 0.5], ["Pa", "4h", 0, 0.1653, 0.5], ["Te", "4i", 0.2427, 0, 0.7472], ["Te", "8j", 0.247, 0.171, 0.255]], "relaxed_in": "r²SCAN+rVV10", "starting_structure": "a calculated one from the Alexandria database"}, "ground_state": {"method": "r²SCAN+rVV10", "program": "dft", "energy_above_hull_meV_per_atom": 35, "band_gap_eV": 0.0, "band_gap_with_spin_orbit_eV": 0.0, "magnetic_order": "antiferromagnetic"}, "notes_on_the_results": {"notes": ["The remaining notes are on the crystal's structure and ground state.", "Spin–orbit coupling takes the ground state's density of states at the Fermi level from 0.48 to 0.64 per eV per atom. So large a change may come from a sharp peak, and is then unreliable."]}, "run_times": {"this_property": ["HSE06 single point with band energies, 2 runs (24 atoms, 18 k-points, bands at 8 k-points, spin-polarised): 78 min to 2.4 h each on 32 vCPUs (Intel Xeon).", "PBEsol+U single point, 3 runs (24 atoms, 4 k-points, spin-polarised): 24 to 66 s each on 4 vCPUs (Intel Xeon), summing to 2.0 min.", "PBEsol+U single point (24 atoms, 4 k-points, spin-polarised): 3.1 min on 16 vCPUs (Intel Xeon).", "PBEsol+U search for the lowest filling of the orbitals (24 atoms, 4 k-points, spin-polarised, light settings): 1.9 min on 4 vCPUs (Intel Xeon).", "HSE06 single point with band energies, with its SCF unconverged, 4 runs (24 atoms, 18 k-points, bands at 8 k-points, spin-polarised): 8.4 to 16 min each on 32 vCPUs (Intel Xeon), summing to 50 min.", "Together these used 146 vCPU-hours."]}}